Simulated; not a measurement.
{"property": "binding energies and charge levels of a defect pair", "host": "zinc-blende GaP", "formula": "GaP", "space_group": "F-43m", "defect": "Zn on a site of Ga next to Zn on a site of Ga", "symbol": "Zn_Ga–Zn_Ga", "method": "The defects' values and the gaps are calculated by DFT, and not measured. The main ones are the hybrid HSE06's, with r²SCAN's beside them where those were obtained. The program is the DFT code, a plane-wave PAW code, at 420 eV, with one mean-value k-point in each supercell. In every functional the cell is held at r²SCAN's lattice, and the host's sites and the distances between them are r²SCAN's. At each charge r²SCAN relaxed many starts in the small cell (sites, bonds made or broken, spins and random moves), and the best of those in the main cell. HSE06 then relaxed the best few at the charges that might be stable, with further starts where a carrier might settle on one atom. In the main cell the lowest states' energies add r²SCAN's change from that k-point to a 2×2×2 mesh. Charged cells have Kumagai and Oba's correction (Phys. Rev. B 89, 195205), by our own code, with the static permittivity. Band edges are the perfect crystal's in the same functional, a hybrid's from a coarse mesh plus r²SCAN's change to a fine one, and they aren't shifted to the measured gap. As a check of the size, r²SCAN's lowest structures were relaxed again in the large cell. There is no spin–orbit coupling, dispersion term or vibrational energy. Each run's spin is collinear and fixed. Open shells with no net spin were tried only on dangling bonds in a covalent crystal, or where some moments had turned over by themselves. Holes on separate anions were mostly tried only with parallel spins, so their net spin is undecided.", "known_error": "Against 60 measured levels of pairs, most of them in Si and none a deep one in an oxide, this method's HSE06 missed by 0.09 eV on average and by at most 0.42, so close levels or spins may be in the wrong order, and 14 of the 60 came out metastable or at or beyond a band's edge. Against 18 measured binding energies HSE06 missed by 0.21 eV on average and by at most 0.74, nearly always binding too strongly. Other functionals' values weren't checked against measurements. Levels in wide-gap oxides and nitrides are probably less sure, since they move with the share of exact exchange. The large cell moved about 95% of r²SCAN's levels and bindings by 0.09 eV or less, though it tends to move a layered host's further. Searching 61 defects again, with three times the random moves, found a lower state in HSE06 for 5 of them, by 0.2 to 0.5 eV, and at 7 of 183 stable charges.", "definitions": "The two parts are nearest neighbours of their kinds of site, and an interstitial lies beside its partner or on an atom beside it. A binding energy is the separate parts' energy less the pair's, so it's positive where they attract. At a fixed charge the parts share it in the cheapest way that their counted states allow, which may leave a hole (h⁺) or an electron (e⁻) to the crystal. At a given Fermi level each has its own stable charge, and electrons come and go at that level. A neutral defect is the lowest of its neutral state and its charged ones with their carriers given to the crystal, at the band's edge or self-trapped. Each charge has the lowest sites, shape and spin that were found for it, so a level may join states on unlike sites. Levels are thermodynamic. Stable charges, structures and unlabelled values are HSE06's. A level at or just beyond an edge is of a localised state, and may lie inside the real gap, above all where HSE06's is too narrow. Another functional's values are for the same charges, from its own valence band, and may lie outside its own gap. They're left out where no such state was obtained in it, or its lowest isn't counted. A state isn't counted if a carrier has over 30% of its weight spread on the far half of the atoms, so shallow, hydrogen-like levels are missing, and such a donor or acceptor shows as charged across the gap. Nor is one in which the host breaks down at an extreme charge, by joining its anions with more holes than the parts bring or by further atoms leaving their sites, though most that have a milder charge's shape do count, as do most pairs with v_O at +2. Such states weren't searched in full. A state's energy is its cell's less the perfect cell's, with its electrons exchanged at the valence band's top and no reservoir for its atoms. Its nearest atoms are in Å from its middle. An atom's moment is the spin in its share of the cell, which can be a neighbour's dangling bond's. A small v is a vacancy.", "notes_with_values_in_HSE06_unless_they_name_another_method": [], "band_gap_eV": {"HSE06": 2.24, "r2SCAN": 1.84}, "binding_energies": {"at_fixed_charge": [{"reaction": "Zn_Ga(-1) + Zn_Ga(-1) + 2 h⁺ → Zn_Ga–Zn_Ga(0)", "binding_eV": {"HSE06": 0.12}}, {"reaction": "Zn_Ga(-1) + Zn_Ga(-1) + h⁺ → Zn_Ga–Zn_Ga(-1)", "binding_eV": {"HSE06": 0.02}}, {"reaction": "Zn_Ga(-1) + Zn_Ga(-1) → Zn_Ga–Zn_Ga(-2)", "binding_eV": {"HSE06": -0.35, "r2SCAN": -0.35, "r2SCAN_in_the_large_cell": -0.35}}], "by_fermi_level_in_HSE06": [{"fermi_level": "the valence band's top", "reaction": "Zn_Ga(-1) + Zn_Ga(-1) → Zn_Ga–Zn_Ga(0) + 2 e⁻", "binding_eV": {"HSE06": 0.12}}, {"fermi_level": "mid-gap", "reaction": "Zn_Ga(-1) + Zn_Ga(-1) → Zn_Ga–Zn_Ga(-2)", "binding_eV": {"HSE06": -0.35}}, {"fermi_level": "the conduction band's bottom", "reaction": "Zn_Ga(-1) + Zn_Ga(-1) → Zn_Ga–Zn_Ga(-2)", "binding_eV": {"HSE06": -0.35}}], "between_neutral_defects_in_HSE06": {"binding_eV": {"HSE06": 0.12}, "with_their_carriers_in_the_crystal": ["Zn_Ga(-1)"]}, "further_apart_in_r2SCAN": {"charge": -2, "about": "Some pairings beyond nearest neighbours, on the nearest pair's kinds of site, each relaxed once at its spin, with no search. A negative energy means that it's bound more strongly.", "pairings": [{"sites_apart_Å": 5.45, "energy_above_the_nearest_pair_eV": {"r2SCAN": -0.12}}]}}, "stable_charges_in_HSE06": [0, -1, -2], "charge_transition_levels": [{"transition": "(0/-1)", "above_valence_band_eV": {"HSE06": 0.1}, "below_conduction_band_in_HSE06_eV": 2.14}, {"transition": "(-1/-2)", "above_valence_band_eV": {"HSE06": 0.38, "r2SCAN": 0.31, "r2SCAN_in_the_large_cell": 0.31}, "below_conduction_band_in_HSE06_eV": 1.86}], "parts_alone": {"Zn_Ga": {"stable_charges_in_HSE06": [-1], "charge_transition_levels": []}}, "states": [{"method": "HSE06, with r²SCAN's change to the finer mesh in its energy", "charge": 0, "stable_for_fermi_levels_eV": [0.0, 0.1], "net_spin_μB": 0, "structure": "One Zn lies on a 4-fold site of Ga, with 4 P at 2.34 to 2.40 Å. One Zn lies on a 4-fold site of Ga, with 4 P at 2.34 to 2.40 Å. Those two atoms are 3.79 Å apart.", "energy_eV": {"HSE06": 931.849}, "of_which_Kumagai_Oba_correction_eV": 0, "nearest_atoms": ["Zn 1.34 0.00 -1.34", "Zn -1.34 0.00 1.34", "P 0.01 1.33 2.73", "P -2.73 1.32 -0.01", "P -0.02 1.32 -2.71", "P 2.71 1.32 0.02", "P -0.01 -1.45 0.01", "P 2.70 -1.42 -2.70", "P -2.71 -1.42 2.71"]}, {"method": "HSE06, with r²SCAN's change to the finer mesh in its energy", "charge": -1, "stable_for_fermi_levels_eV": [0.1, 0.38], "net_spin_μB": 1, "structure": "One Zn lies on a 4-fold site of Ga, with 4 P at 2.35 to 2.39 Å. One Zn lies on a 4-fold site of Ga, with 4 P at 2.35 to 2.39 Å. Those two atoms are 3.80 Å apart. Its largest moments, in μB, are 0.23 on P.", "energy_eV": {"HSE06": 931.949}, "of_which_Kumagai_Oba_correction_eV": 0.138, "nearest_atoms": ["Zn -1.34 0.00 1.34", "Zn 1.34 0.00 -1.34", "P -0.02 1.33 -2.72", "P 0.01 1.33 2.72", "P -2.72 1.33 -0.01", "P 2.72 1.33 0.02", "P 0.00 -1.44 0.00", "P 2.70 -1.42 -2.70", "P -2.71 -1.42 2.70"]}, {"method": "HSE06", "charge": -2, "stable_for_fermi_levels_eV": [0.38, 2.24], "net_spin_μB": 0, "structure": "One Zn lies on a 4-fold site of Ga, with 4 P at 2.33 to 2.37 Å. One Zn lies on a 4-fold site of Ga, with 4 P at 2.33 to 2.37 Å. Those two atoms are 3.83 Å apart.", "energy_eV": {"HSE06": 932.327}, "of_which_Kumagai_Oba_correction_eV": 0.455, "nearest_atoms": ["Zn -1.35 0.00 1.35", "Zn 1.35 0.00 -1.35", "P 0.00 -1.34 0.00", "P 2.73 -1.33 -2.73", "P -2.73 -1.34 2.73", "P -2.71 1.39 0.00", "P 2.72 1.39 0.00", "P 0.00 1.39 -2.72", "P 0.00 1.39 2.71"]}], "search": {"charges_tried": [-4, -3, -2, -1, 0, 1, 2], "r2SCAN_relaxations_in_the_small_cell": 335, "r2SCAN_relaxations_in_the_main_cell": 12, "HSE06_relaxations": 3}, "host_crystal": {"lattice": "relaxed in r²SCAN", "primitive_cell_Å": ["2.7255 -2.7255 0.0000", "-2.7255 0.0000 -2.7255", "2.7255 2.7255 0.0000"], "atoms_Å": ["Ga 0.0000 0.0000 0.0000", "P 1.3628 -1.3628 -1.3627"], "static_permittivity_in_r2SCAN_xx_yy_zz": [11.4, 11.4, 11.4], "supercells": {"small": {"atoms": 64, "nearest_image_Å": 10.9}, "main": {"atoms": 216, "nearest_image_Å": 16.4, "matrix": [[-3, -6, -3], [-3, 0, 3], [-3, 0, -3]], "k_point": [0.23, -0.23, -0.25]}, "large": {"atoms": 512, "nearest_image_Å": 21.8}}}, "run_times": ["search of many r²SCAN relaxations, four at a time, in the small cell, 9 runs (64 atoms): 370 to 2,611 s each on 16 vCPUs (AMD EPYC, Intel Xeon).", "r²SCAN relaxation, in the main cell, 14 runs: 4 to 14 s each on one H100.", "HSE06 band edges, in the primitive cell (2 atoms): 6 s on 32 vCPUs (AMD EPYC).", "r²SCAN band edges, in the primitive cell, 2 runs (2 atoms): 5 to 24 s each on 32 vCPUs (AMD EPYC).", "HSE06 relaxation, in the main cell, 4 runs: 10 to 28 s each on one H100.", "r²SCAN single point, in the main cell on 2×2×2 k-points, 8 runs: 7 to 14 s each on one H100.", "r²SCAN single point, in the main cell, 3 runs: 4 to 6 s each on one H100.", "r²SCAN relaxation, in the large cell, 4 runs: 11 to 24 s each on one H100."]}